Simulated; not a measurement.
{"formula": "MoBr3", "space_group": "Pmmn", "property": "relaxed structure and ground state", "method": {"name": "rVV10", "program": "VASP 6.6.1", "in_general": "The crystal is relaxed with density functional theory in VASP, a plane-wave PAW code, using rVV10, a nonlocal van der Waals functional, with spin. DFT starts from a learned potential's guess (PET-MAD or PET-OMat) where that lies near the starting structure, and from the starting structure too where the guess goes far. A few collinear magnetic orders are tried wherever a moment survives, and the relaxation keeps the starting symmetry unless such an order lowers it. All this is at 0 K, for perfectly ordered crystals, without zero-point energy, spin–orbit coupling or a Hubbard U. VASP gives the energies, forces and stresses, and our own optimiser moves the atoms and the cell, with the stress corrected for the finite cutoff."}, "values": {"volume_Å3_per_atom": 28.79, "density_g_per_cm3": 4.84, "formation_energy_eV_per_atom": -0.556, "band_gap_eV": 1.28, "least_direct_gap_eV": 1.36, "magnetic_order": "antiferromagnetic", "net_spin_moment_μB_per_formula_unit": 0.0, "largest_atomic_spin_moment_μB": 1.63}, "structure": {"origin_choice": 2, "cell": {"a": 6.137, "b": 11.397, "c": 6.585}, "sites": [["Mo", "4f", 0.0233, 0.25, 0.2426], ["Br", "2a", 0.25, 0.25, 0.9083], ["Br", "2b", 0.25, 0.75, 0.4451], ["Br", "4e", 0.25, 0.0825, 0.4094], ["Br", "4e", 0.25, 0.5939, 0.9134]], "relaxed_in": "rVV10", "starting_structure": "a measured one from the Crystallography Open Database", "before_relaxation": {"space_group": "Pmmn", "origin_choice": 2, "cell": {"a": 6.077, "b": 11.442, "c": 6.605}, "sites": [["Mo", "4f", 0.0135, 0.25, 0.2461], ["Br", "2a", 0.25, 0.25, 0.9273], ["Br", "2b", 0.25, 0.75, 0.4427], ["Br", "4e", 0.25, 0.0896, 0.4069], ["Br", "4e", 0.25, 0.5955, 0.9082]]}}, "measured": ["Measured at 298 K: a = 6.077 Å, b = 11.442 Å and c = 6.605 Å (Merlino et al., Chemistry of Materials, 2004; COD 4000455). The relaxed volume is 0.3% larger. In the measured cell, the relaxed fractional coordinates put every atom within 0.13 Å of its measured place. One Mo atom's nearest Mo in the measured crystal lies at 2.87 Å, and in the relaxed one those two lie 2.78 Å apart. Either the calculation or the measurement may be at fault, since published coordinates are often much less sure than the cell."], "notes_on_the_results": {"notes": ["Relaxed MoBr₃: space group Pmmn, 16 atoms in the primitive cell, 28.79 Å³ per atom, 4.84 g/cm³", "Neighbours: Mo has 6 Br (1 at 2.60, 2 at 2.61 and 3 at 2.65 Å) and 2 Mo at 2.78 and 3.35 Å [MoBr₆ octahedron, angles 84 to 94°]. Br1 has 2 Mo at 2.60 Å (65° apart). Br2 has 2 Mo at 2.65 Å (78° apart). Br3 has 2 Mo at 2.61 Å (65° apart). Br4 has 2 Mo at 2.65 Å (78° apart).", "The strongest bonds, judged by their lengths, form chains, and the shortest contact between those is Br–Br at 3.79 Å.", "DFT ends in this structure both from the starting structure and from a learned potential's guess.", "Formation energy: −0.556 eV per atom, from bcc Mo (space group Im-3m) and solid Br₂ (space group Cmce).", "Magnetism: antiferromagnetic, with no net moment. Spins are opposed in all of the Mo–Mo pairs at 2.78 Å and in all at 3.35 Å. The spins form alternating (110) layers, 2.5 to 3.0 Å apart. The moments within atomic spheres, whose radii are about 0.4 of each atom's shortest bond and so grow with it, are Mo ±1.63 μB.", "This is the lowest state found from 18 collinear starts. On the structure relaxed from parallel spins, rougher runs with fewer k-points give the states these energies in meV per Mo, by the share of Mo–Mo pairs that are opposed: this order (all at 2.81 Å, all at 6.54 Å, none at 6.59 Å and all at 6.63 Å), −65; all at 2.81 Å, none at 6.54 Å, all at 6.59 Å and all at 6.63 Å, −65; all at 2.81 Å, half at 6.54 Å, none at 6.59 Å and half at 6.63 Å, −64; all at 2.81 Å, half at 6.54 Å, all at 6.59 Å and half at 6.63 Å, −64; parallel, 0. With each relaxed and with the full k-points, this state lies 67 meV per Mo below parallel spins. The list leaves out further states, from −64 up.", "Band gap (rVV10): 1.28 eV, indirect, from Γ to the zone-boundary point k = (0.5, 0.5, 0). The least direct gap is 1.36 eV, at the zone-boundary point k = (0.5, 0.5, 0). Here k is in the reciprocal axes of the conventional cell."]}, "run_times": {"this_calculation": ["VASP, rVV10 single point, 60 runs: from 34 s (16 atoms, 24 k-points, light settings) to 7.2 min (32 atoms, 16 k-points, spin-polarised, light settings) on 32 vCPUs, summing to 2.8 h.", "The learned potential PET-OMat, finite-difference Hessian to precondition DFT's relaxation, 19 runs: from 7 s to 10 s (both of those: 16 atoms) on 4 vCPUs (Intel Xeon), summing to 2.6 min.", "VASP, rVV10 relaxation, 19 runs: from 3.2 min (16 atoms, 48 k-points, 3 steps) to 46 min (32 atoms, 12 k-points, spin-polarised, 10 steps) on 32 vCPUs, summing to 3.3 h.", "VASP, rVV10 single point with band energies (16 atoms, 48 k-points, bands at 84 k-points, spin-polarised): 7.3 min on 32 vCPUs (AMD EPYC).", "Together these used 197 vCPU-hours."]}}